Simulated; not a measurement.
{"formula": "Ti4Ru5Ga", "space_group": "P4/mmm", "property": "electric field gradients and quadrupole couplings", "method": {"name": "r²SCAN", "program": "dft", "known_error": "In our tests on 74 crystals, 83 quadrupole couplings of various elements lay typically 10% from the measured ones, and within 25% four times in five, though small ones can be far off."}, "notes": ["The gradients are for atoms at rest. Vzz is the tensor's principal value of largest size. A coupling is the size of eQVzz/h, for the isotope's tabulated quadrupole moment Q (Stone, IAEA, INDC(NDS)-0833, 2021). A site's number counts its element's sites in the structure's order."], "caution": "Some of these results are doubtful; see the notes after them.", "structure": {"cell": {"a": 3.064, "c": 15.16}, "sites": [["Ti", "2g", 0, 0, 0.1022], ["Ti", "2g", 0, 0, 0.3064], ["Ru", "1c", 0.5, 0.5, 0], ["Ru", "2h", 0.5, 0.5, 0.2009], ["Ru", "2h", 0.5, 0.5, 0.4012], ["Ga", "1b", 0, 0, 0.5]], "relaxed_in": "r²SCAN", "starting_structure": "a calculated one from the Open Quantum Materials Database"}, "values": {"sites": {"Ti1": {"Vzz_1e21_V_per_m2": null}, "Ti2": {"Vzz_1e21_V_per_m2": 1.16, "asymmetry": 0.0, "isotope": "49Ti", "quadrupole_coupling_size_MHz": 6.94, "highest_NQR_line_MHz": 1.49}, "Ru1": {"Vzz_1e21_V_per_m2": -1.12, "asymmetry": 0.0, "isotope": "101Ru", "quadrupole_coupling_size_MHz": 12.4, "highest_NQR_line_MHz": 3.72}, "Ru2": {"Vzz_1e21_V_per_m2": -0.35, "asymmetry": 0.0, "isotope": "101Ru", "quadrupole_coupling_size_MHz": 3.86, "highest_NQR_line_MHz": 1.16}, "Ru3": {"Vzz_1e21_V_per_m2": -6.15, "asymmetry": 0.0, "isotope": "101Ru", "quadrupole_coupling_size_MHz": 68.4, "highest_NQR_line_MHz": 20.5}, "Ga": {"Vzz_1e21_V_per_m2": -3.33, "asymmetry": 0.0, "Vzz_axis": "along c (towards a neighbouring Ti)", "isotope": "69Ga", "quadrupole_coupling_size_MHz": 13.8, "highest_NQR_line_MHz": 6.89}}}, "ground_state": {"method": "r²SCAN", "program": "dft", "energy_above_hull_meV_per_atom": 12, "magnetic_order": "none"}, "notes_on_the_results": {"notes": ["In 10²¹ V/m², Vzz comes out as +0.2 (asymmetry 0.00) at Ti1. That isn't given as a value, since it changes much with the k-points.", "By Löwdin's projections, Ga's p orbital along the axis of Vzz holds 0.86 electrons, and the two across it 0.74 each on average. These counts move charge from anions to cations, so they compare only between sites with like neighbours, and to about 0.03 electron. In our tests an imbalance of under 0.2 electron followed the gradient poorly.", "At Ti2, Ru1, Ru2 and Ru3, a coarser mesh of k-points may change the gradient by up to a quarter, or by 0.04 × 10²¹ V/m² where it is small."]}, "run_times": {"this_property": ["r²SCAN single point with electric field gradients (10 atoms, 2,888 k-points): 20 s on 16 vCPUs (AMD EPYC).", "r²SCAN single point with electric field gradients (10 atoms, 1,350 k-points): 39 s on 4 vCPUs (AMD EPYC).", "r²SCAN single point (10 atoms, 676 k-points): 31 s on 4 vCPUs (AMD EPYC).", "Together these used 10 vCPU-minutes."]}}